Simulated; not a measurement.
{"formula": "Rb2PaI4Br2", "space_group": "C2/m", "property": "magnetic ordering temperature, exchange couplings and magnons", "method": {"name": "r²SCAN+rVV10 fit to collinear orders' energies, with a classical Monte Carlo", "program": "The DFT code and UppASD 6.0.2", "known_error": "Our tests had too few crystals with such spins to give its error."}, "notes": ["These values belong to the calculated collinear order, which may well not be the real one, and another order would have others.", "The couplings are from the energies of collinear orders, with the relaxed crystal held. 14 runs were made, in cells of up to 36 atoms. The k-meshes have 8 to 18 points.", "The Curie–Weiss temperature is much rougher than an ordering temperature, and can have the wrong sign where couplings compete.", "With the same couplings, quantum spins S would have mean-field and Curie–Weiss temperatures (S + 1)/S times as large as these classical ones.", "The remaining notes are on the crystal's structure and ground state.", "Few compounds of Pa have been made, so a missing competing phase is likelier than usual.", "A partly filled 5f shell has several states in r²SCAN, and a calculation can end in one that is up to 0.1 eV per atom above the lowest, with another gap and another ranking of the magnetic orders.", "r²SCAN puts the filled 5f levels of protactinium too high and the empty ones too low, so the real gap may be much wider than r²SCAN's, as it was by 1.5 to 2 eV in our tests of three dioxides.", "With spin–orbit coupling a gap in r²SCAN+rVV10 is usually too narrow, so it needn't be nearer the real one than the gap without.", "r²SCAN+rVV10 can choose the wrong magnetic order, or give one to a crystal that really has none."], "caution": "Some of these results are doubtful; see the notes after them.", "structure": {"cell": {"a": 13.688, "b": 8.317, "c": 8.442, "beta": 128.54}, "sites": [["Rb", "4i", 0.2486, 0, 0.7736], ["Pa", "2a", 0, 0, 0], ["I", "8j", 0.0384, 0.2556, 0.2909], ["Br", "4i", 0.2533, 0, 0.1886]], "relaxed_in": "r²SCAN+rVV10", "starting_structure": "a calculated one from the Alexandria database"}, "values": {"neel_temperature_K": null}, "ground_state": {"method": "r²SCAN+rVV10", "program": "dft", "energy_above_hull_meV_per_atom": 6, "magnetic_order": "antiferromagnetic", "kind_of_order_is_decided_in_this_method": false}, "notes_on_the_results": {"notes": ["Because of the f moments of Pa, none of the figures below is given as a value.", "They are fitted to E = −Σ J e·e over pairs of unit vectors, so a positive J favours parallel spins. There are 4 couplings, out to 8.4 Å, which take in those of longer bonds. The fit misses the energies by 0.00 meV per spin, where those energies span 0.37 meV per spin. The spins are Pa 1.0 μB, by the orders' net moments. Spin–orbit coupling is left out, and the functional describes the f moments of Pa badly, so what follows may be far from the truth.", "The chief couplings in meV, each with the first atom's number of such neighbours and how their spins lie: Pa–Pa −0.03 (4 at 7.96 Å, half opposed), −0.04 (4 at 8.01 Å, half opposed), −0.08 (2 at 8.32 Å, opposed), −0.03 (2 at 8.44 Å, opposed).", "All of one atom's couplings add up to: Pa +0.23 meV. In such a sum each counts as positive where it favours this order. In the model, parallel spins lie 0.37 meV per spin above this order, with the structure held.", "Cooled in UppASD, the model ends in a spiral or canted state, under 0.01 meV per spin below this order. That gain is only 0.3% of the cooled state's energy. In that state the Pa–Pa pairs at 8.01 Å that are parallel in this order have a mean cosine of +0.72, and the Pa–Pa pairs at 8.01 Å that are opposed in this order have a mean cosine of −0.79. That is so near to this order that it counts as the same.", "In a classical Monte Carlo (UppASD) it orders at 0.35 K, against 0.89 K in mean field. In one direction its order has next to no stiffness, since its layers or chains are hardly coupled or since couplings cancel, and a lone layer or chain of such spins never quite orders. So the Monte Carlo's figure is only an estimate: the temperature at which the order spreads across the finite sample that was simulated, or across one of its layers. Whether and where the real crystal orders would depend on its anisotropy and on quantum fluctuations, which are left out. Couplings that oppose this order cancel 38% of those that favour it. The Monte Carlo's figure is sensitive to errors in that share. The Curie–Weiss temperature is −2.0 K for these classical spins.", "Magnons, by UppASD's linear spin-wave theory without anisotropy: their band is 0.74 meV wide, and long waves travel at 0.69 km/s in the fastest direction. The long waves' speed in the slowest direction couldn't be settled. But the long waves depend too much on distant couplings for that to be given as a value.", "The remaining notes are on the crystal's structure and ground state.", "The ground state's moments on protactinium are the spins alone, without the orbital moments that spin–orbit coupling brings. The real moments on protactinium, and their order, may be quite different, or they may vanish.", "The magnetic order is undecided, since the lowest states are too close to rank with confidence. The spins lie 8.0 Å or more apart and hardly couple, so they would be paramagnetic at all but the lowest temperatures.", "The gap depends on the order: in r²SCAN+rVV10 and on the same k-points, another state, with a net moment of 1.0 μB per formula unit, has a gap that is 0.07 eV narrower."]}, "run_times": {"this_property": ["r²SCAN+rVV10 single point, 14 runs (spin-polarised): from 7 s (18 atoms, 18 k-points) to 81 s (36 atoms, 8 k-points) on 16 vCPUs, summing to 5.5 min.", "UppASD, classical Heisenberg Monte Carlo temperature scan with the model's ground state and spin waves (2 spins and 12 couplings per cell, supercells of some thousands of spins): 66 s on 16 vCPUs (AMD EPYC).", "Together these used 1.8 vCPU-hours."]}}